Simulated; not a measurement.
{"material": "RuAl(110) on Al-ended V₂AlC(0001) (211 MAX structure)", "family": "metal films on ceramics with which they would react", "design": {"metal": "RuAl(110)", "substrate": "V2AlC(0001):Al"}, "interface": "RuAl(110) on Al-ended V₂AlC(0001) (211 MAX structure)", "metal_structure": "caesium chloride", "model": "A clean film on a clean face, at 0 K. It is strained to a common cell with at least six of its atoms to a layer, and never to a smaller one or a multiple of that, even where the two lattices match, so it usually meets the face at many different sites. The work of adhesion is the work to part them, or twice the metal's surface energy if that is less. The contact angle follows from it by the Young–Dupré equation.", "method": "r²SCAN+rVV10 with PAW at 450 eV, in the DFT code. The learned potential PET-MAD searched for the face's reconstruction and the film's placing, and DFT relaxed the lowest that it found, with the ceramic's lower half held and the film's outer layers rigid. There is no dipole correction. Each material's crystal and surface energy, and an insulator's band edges, were calculated once beforehand, and aren't among this design's timed runs.", "check_against_measurements": {"summary": "This method failed its check. On 45 pairs that would react, changes in the work of adhesion were 1.3 J/m² from those of liquid drops, mostly read at second hand, where 0.45 was allowed and predicting none gives 0.94. Under half of the large changes had the right sign. The drops' works were divided by 0.78, for temperature. A real drop lies on the products of its reaction, while this film lies on the unreacted crystal. The angle was not scored, and the height and any barrier are unchecked.", "properties": {}}, "warnings": ["This face's ending names its highest atoms, or an ionic crystal's highest cation, which needn't make up its whole outer plane.", "The film is perfectly ordered, and none of its elements is let gather at a face. Its contact angle is only formal."], "work_of_adhesion_J_per_m2": 4.09, "work_to_part_J_per_m2": 4.09, "work_to_part_before_sides_relax_J_per_m2": 4.48, "work_to_part_by_PET_MAD_J_per_m2": 3.56, "given_back_as_sides_relax_J_per_m2": {"film": 0.29, "ceramic": 0.1}, "contact_angle_degrees": 59, "metal_surface_energy_J_per_m2": 2.7, "ceramic_surface_energy_mean_of_both_faces_J_per_m2": 2.72, "first_layer_above_highest_ceramic_atom_angstrom": 2.18, "first_layer_to_nearest_ceramic_atom": {"Al–Al": {"least_angstrom": 2.62, "mean_angstrom": 2.69, "film_atoms": 6, "film_atoms_near_the_least": 6, "near_means_within_angstrom": 0.35}, "Al–V": {"least_angstrom": 4.55, "mean_angstrom": 4.7, "film_atoms": 6, "film_atoms_near_the_least": 6, "near_means_within_angstrom": 0.35}, "Al–C": {"least_angstrom": 5.7, "mean_angstrom": 5.8, "film_atoms": 6, "film_atoms_near_the_least": 6, "near_means_within_angstrom": 0.35}, "Ru–Al": {"least_angstrom": 2.42, "mean_angstrom": 2.47, "film_atoms": 6, "film_atoms_near_the_least": 6, "near_means_within_angstrom": 0.35}, "Ru–V": {"least_angstrom": 4.28, "mean_angstrom": 4.41, "film_atoms": 6, "film_atoms_near_the_least": 6, "near_means_within_angstrom": 0.35}, "Ru–C": {"least_angstrom": 5.41, "mean_angstrom": 5.51, "film_atoms": 6, "film_atoms_near_the_least": 6, "near_means_within_angstrom": 0.35}}, "in_the_top_angstrom_of_a_cell_of_the_bare_face": "1 Al", "area_angstrom2": 71.8, "film_principal_strains": [-0.0127, -0.0326], "angle_as_laid_between_film_shortest_in_plane_bond_and_face_shortest_repeat_degrees": 19.1, "k_mesh": [5, 2, 1], "crystals": ["V₂AlC is indexed in P63/mmc, with a = 2.880 Å, c = 13.098 Å, as DFT relaxed it. It started from the Materials Project's entry mp-1025497, which PET-MAD relaxed first.", "RuAl is indexed in Pm-3m, with a = 2.977 Å, as DFT relaxed it. It started from the Crystallography Open Database's entry 1527371, which PET-MAD relaxed first."], "structure_relaxed_by_PET_MAD": {"cell_angstrom": [[4.32, 2.494, 0.0], [-7.2, 12.471, 0.0], [0.0, 0.0, 30.658]], "elements": ["Al", "Al", "Al", "Al", "Al", "Al", "Al", "Al", "Al", "Al", "V", "V", "V", "V", "V", "V", "V", "V", "V", "V", "C", "C", "C", "C", "C", "C", "C", "C", "C", "C", "V", "V", "V", "V", "V", "V", "V", "V", "V", "V", "Al", "Al", "Al", "Al", "Al", "Al", "Al", "Al", "Al", "Al", "V", "V", "V", "V", "V", "V", "V", "V", "V", "V", "C", "C", "C", "C", "C", "C", "C", "C", "C", "C", "V", "V", "V", "V", "V", "V", "V", "V", "V", "V", "Al", "Al", "Al", "Al", "Al", "Al", "Ru", "Ru", "Ru", "Ru", "Ru", "Ru", "Al", "Al", "Al", "Al", "Al", "Al", "Ru", "Ru", "Ru", "Ru", "Ru", "Ru", "Al", "Al", "Al", "Al", "Al", "Al", "Ru", "Ru", "Ru", "Ru", "Ru", "Ru", "Al", "Al", "Al", "Al", "Al", "Al", "Ru", "Ru", "Ru", "Ru", "Ru", "Ru"], "positions_angstrom": [[-1.383, 10.923, 16.33], [-4.099, 10.712, 16.422], [-0.071, 8.416, 16.429], [-2.853, 8.333, 16.522], [1.521, 5.719, 16.503], [-1.631, 5.857, 16.521], [2.932, 3.299, 16.565], [0.094, 3.51, 16.514], [-3.104, 13.321, 16.533], [1.402, 0.558, 16.511], [-4.284, 9.136, 14.273], [-2.87, 11.659, 14.253], [-2.884, 6.667, 14.254], [-1.445, 9.144, 14.246], [-1.447, 4.166, 14.324], [-0.0, 6.649, 14.333], [-0.007, 1.666, 14.328], [1.449, 4.16, 14.277], [-5.767, 11.595, 14.269], [2.852, 1.651, 14.318], [-1.428, 12.459, 13.132], [-4.336, 12.469, 13.161], [-0.001, 9.974, 13.13], [-2.875, 9.985, 13.127], [1.437, 7.48, 13.178], [-1.431, 7.475, 13.154], [2.884, 4.993, 13.182], [-0.002, 4.989, 13.184], [4.309, 2.49, 13.192], [1.43, 2.49, 13.182], [-1.433, 10.808, 12.009], [-4.322, 10.812, 12.016], [0.006, 8.293, 12.027], [-2.874, 8.307, 12.007], [1.439, 5.82, 12.047], [-1.43, 5.808, 12.042], [2.881, 3.32, 12.049], [-0.007, 3.32, 12.049], [-2.897, 13.312, 12.029], [1.424, 0.833, 12.049], [-4.32, 9.145, 9.853], [-2.88, 11.639, 9.853], [-2.88, 6.651, 9.853], [-1.44, 9.145, 9.853], [-1.44, 4.157, 9.853], [0.0, 6.651, 9.853], [0.0, 1.663, 9.853], [1.44, 4.157, 9.853], [-5.76, 11.639, 9.853], [2.88, 1.663, 9.853], [-1.442, 10.809, 7.694], [-4.322, 10.81, 7.694], [-0.002, 8.315, 7.694], [-2.882, 8.315, 7.694], [1.438, 5.821, 7.694], [-1.442, 5.821, 7.694], [2.878, 3.327, 7.694], [-0.002, 3.327, 7.694], [-2.882, 13.304, 7.694], [1.438, 0.833, 7.694], [-1.442, 12.473, 6.545], [-4.322, 12.473, 6.545], [-0.002, 9.979, 6.545], [-2.882, 9.979, 6.545], [1.438, 7.484, 6.545], [-1.442, 7.484, 6.545], [2.878, 4.99, 6.545], [-0.002, 4.99, 6.545], [4.318, 2.496, 6.545], [1.438, 2.496, 6.545], [-4.322, 9.148, 5.5], [-2.882, 11.642, 5.5], [-2.882, 6.653, 5.5], [-1.442, 9.148, 5.5], [-1.442, 4.159, 5.5], [-0.002, 6.653, 5.5], [-0.002, 1.665, 5.5], [1.438, 4.159, 5.5], [-5.762, 11.642, 5.5], [2.878, 1.665, 5.5], [-2.272, 12.632, 18.917], [0.184, 11.484, 18.842], [-0.712, 16.517, 18.895], [-5.929, 19.021, 18.952], [-3.317, 17.592, 18.928], [-4.116, 22.647, 18.879], [-0.194, 14.083, 18.605], [-1.918, 10.07, 18.515], [-2.84, 15.13, 18.58], [-3.704, 20.102, 18.665], [-5.523, 16.493, 18.573], [-6.283, 21.521, 18.544], [-1.497, 14.57, 20.889], [1.147, 13.316, 20.848], [-4.145, 15.808, 20.883], [-5.072, 20.82, 20.879], [-2.439, 19.552, 20.92], [-7.725, 22.052, 20.845], [-1.007, 12.07, 20.94], [-5.568, 23.302, 20.901], [-3.652, 13.323, 20.92], [-4.607, 18.312, 20.937], [-1.981, 17.056, 20.947], [-7.237, 19.566, 20.952], [-2.328, 12.699, 23.053], [0.312, 11.452, 23.053], [-0.648, 16.44, 23.053], [-5.928, 18.934, 23.053], [-3.288, 17.687, 23.053], [-4.248, 22.675, 23.053], [-0.168, 13.946, 23.053], [-1.848, 10.205, 23.053], [-2.808, 15.193, 23.053], [-3.768, 20.181, 23.053], [-5.448, 16.44, 23.053], [-6.408, 21.428, 23.053], [-1.488, 14.569, 25.158], [1.152, 13.322, 25.158], [-4.128, 15.816, 25.158], [-5.088, 20.805, 25.158], [-2.448, 19.558, 25.158], [-7.728, 22.052, 25.158], [-1.008, 12.075, 25.158], [-5.568, 23.299, 25.158], [-3.648, 13.322, 25.158], [-4.608, 18.311, 25.158], [-1.968, 17.064, 25.158], [-7.248, 19.558, 25.158]]}, "structure_relaxed_by_DFT": {"cell_angstrom": [[4.32, 2.494, 0.0], [-7.2, 12.471, 0.0], [0.0, 0.0, 30.658]], "elements": ["Al", "Al", "Al", "Al", "Al", "Al", "Al", "Al", "Al", "Al", "V", "V", "V", "V", "V", "V", "V", "V", "V", "V", "C", "C", "C", "C", "C", "C", "C", "C", "C", "C", "V", "V", "V", "V", "V", "V", "V", "V", "V", "V", "Al", "Al", "Al", "Al", "Al", "Al", "Al", "Al", "Al", "Al", "V", "V", "V", "V", "V", "V", "V", "V", "V", "V", "C", "C", "C", "C", "C", "C", "C", "C", "C", "C", "V", "V", "V", "V", "V", "V", "V", "V", "V", "V", "Al", "Al", "Al", "Al", "Al", "Al", "Ru", "Ru", "Ru", "Ru", "Ru", "Ru", "Al", "Al", "Al", "Al", "Al", "Al", "Ru", "Ru", "Ru", "Ru", "Ru", "Ru", "Al", "Al", "Al", "Al", "Al", "Al", "Ru", "Ru", "Ru", "Ru", "Ru", "Ru", "Al", "Al", "Al", "Al", "Al", "Al", "Ru", "Ru", "Ru", "Ru", "Ru", "Ru"], "positions_angstrom": [[-1.355, 10.958, 16.285], [-4.05, 10.751, 16.365], [-0.089, 8.407, 16.37], [-2.861, 8.342, 16.457], [1.425, 5.709, 16.414], [-1.636, 5.822, 16.463], [2.955, 3.302, 16.506], [0.07, 3.421, 16.407], [-2.985, 13.371, 16.42], [1.446, 0.676, 16.393], [-4.283, 9.152, 14.227], [-2.861, 11.676, 14.213], [-2.888, 6.68, 14.23], [-1.444, 9.157, 14.217], [-1.447, 4.165, 14.283], [-0.01, 6.658, 14.293], [-0.002, 1.675, 14.274], [1.453, 4.153, 14.237], [-5.751, 11.613, 14.219], [2.863, 1.671, 14.267], [-1.419, 12.471, 13.095], [-4.324, 12.484, 13.125], [0.002, 9.983, 13.106], [-2.87, 9.999, 13.1], [1.434, 7.489, 13.156], [-1.434, 7.485, 13.128], [2.883, 4.999, 13.144], [-0.002, 4.995, 13.159], [4.318, 2.499, 13.152], [1.436, 2.497, 13.136], [-1.429, 10.819, 11.984], [-4.312, 10.822, 11.984], [0.006, 8.308, 12.002], [-2.871, 8.318, 11.985], [1.438, 5.829, 12.02], [-1.435, 5.816, 12.016], [2.882, 3.33, 12.011], [-0.006, 3.332, 12.017], [-2.885, 13.318, 11.993], [1.434, 0.844, 12.007], [-4.32, 9.145, 9.853], [-2.88, 11.639, 9.853], [-2.88, 6.651, 9.853], [-1.44, 9.145, 9.853], [-1.44, 4.157, 9.853], [0.0, 6.651, 9.853], [0.0, 1.663, 9.853], [1.44, 4.157, 9.853], [-5.76, 11.639, 9.853], [2.88, 1.663, 9.853], [-1.442, 10.809, 7.694], [-4.322, 10.81, 7.694], [-0.002, 8.315, 7.694], [-2.882, 8.315, 7.694], [1.438, 5.821, 7.694], [-1.442, 5.821, 7.694], [2.878, 3.327, 7.694], [-0.002, 3.327, 7.694], [-2.882, 13.304, 7.694], [1.438, 0.833, 7.694], [-1.442, 12.473, 6.545], [-4.322, 12.473, 6.545], [-0.002, 9.979, 6.545], [-2.882, 9.979, 6.545], [1.438, 7.484, 6.545], [-1.442, 7.484, 6.545], [2.878, 4.99, 6.545], [-0.002, 4.99, 6.545], [4.318, 2.496, 6.545], [1.438, 2.496, 6.545], [-4.322, 9.148, 5.5], [-2.882, 11.642, 5.5], [-2.882, 6.653, 5.5], [-1.442, 9.148, 5.5], [-1.442, 4.159, 5.5], [-0.002, 6.653, 5.5], [-0.002, 1.665, 5.5], [1.438, 4.159, 5.5], [-5.762, 11.642, 5.5], [2.878, 1.665, 5.5], [-2.353, 12.555, 18.855], [0.141, 11.484, 18.769], [-0.678, 16.541, 18.821], [-5.868, 19.058, 18.884], [-3.32, 17.562, 18.869], [-4.07, 22.628, 18.815], [-0.301, 14.04, 18.575], [-1.933, 10.028, 18.46], [-2.787, 15.112, 18.564], [-3.634, 20.107, 18.618], [-5.543, 16.506, 18.514], [-6.27, 21.544, 18.488], [-1.514, 14.547, 20.86], [1.116, 13.29, 20.771], [-4.143, 15.803, 20.808], [-5.05, 20.823, 20.808], [-2.423, 19.548, 20.862], [-7.726, 22.036, 20.784], [-1.032, 12.038, 20.863], [-5.573, 23.293, 20.822], [-3.668, 13.301, 20.844], [-4.595, 18.311, 20.867], [-1.977, 17.047, 20.87], [-7.216, 19.568, 20.879], [-2.328, 12.689, 22.969], [0.312, 11.442, 22.969], [-0.648, 16.43, 22.969], [-5.928, 18.925, 22.969], [-3.288, 17.678, 22.969], [-4.248, 22.666, 22.969], [-0.168, 13.936, 22.969], [-1.848, 10.195, 22.969], [-2.808, 15.183, 22.969], [-3.768, 20.172, 22.969], [-5.448, 16.43, 22.969], [-6.408, 21.419, 22.969], [-1.488, 14.56, 25.074], [1.152, 13.313, 25.074], [-4.128, 15.807, 25.074], [-5.088, 20.795, 25.074], [-2.448, 19.548, 25.074], [-7.728, 22.042, 25.074], [-1.008, 12.066, 25.074], [-5.568, 23.289, 25.074], [-3.648, 13.313, 25.074], [-4.608, 18.301, 25.074], [-1.968, 17.054, 25.074], [-7.248, 19.548, 25.074]]}, "notes_on_the_results": {"warnings": ["By PET-MAD's energies of known phases, these two would react, by 0.06 eV an atom. This is their contact before any new phase has grown."]}, "run_times": ["search of a film's placings with PET-MAD (128 atoms): 77 s on 16 vCPUs (AMD EPYC).", "r²SCAN+rVV10 relaxation of a slab, 5 runs (48 to 128 atoms): 96 to 557 s each on 16 vCPUs (Intel Xeon)."]}